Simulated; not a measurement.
{"formula": "C8H4BrN2OTl", "space_group": "P2_1/c", "property": "Bader charges", "method": {"name": "r²SCAN+rVV10, with Bader's analysis of the density", "program": "our DFT code", "known_error": "In our tests on over 100 crystals, our DFT code's and VASP's mean charges of an element differed by 0.01 e in the median, and by about 0.3 e at most, in perchlorates, where our DFT code's match a calculation with all the electrons."}, "notes": ["Sites are numbered by element in the order of the structure's list, and are given only where an element's atoms differ by 0.05 e or more.", "A Bader charge is not an oxidation state: in a salt it's usually smaller, and in an alloy it also counts how the atoms share the space.", "Our own script averages the atoms' charges, and gives any maximum of the density on a bond between two like atoms of a non-metal or metalloid to those atoms.", "The values leave out spin–orbit coupling.", "The remaining notes are on the crystal's structure and ground state.", "The gap in r²SCAN+rVV10 is typically 20 to 30% too narrow, by our tests."], "values": {"mean_charges_e": {"Tl": 0.79, "C": 0.19, "O": -0.71, "N": -0.9, "H": 0.08, "Br": -0.08}, "charges_of_unlike_sites_e": {"C1": -0.02, "C2": 0.71, "C3": 0.0, "C4": 0.01, "C5": 0.94, "C6": -0.12, "C7": -0.03, "C8": 0.01, "N1": -0.51, "N2": -1.3}, "mean_basin_volumes_Å3": {"Tl": 30.3, "C": 10.1, "O": 13.2, "N": 17.6, "H": 6.1, "Br": 34.1}}, "structure": {"cell": {"a": 13.035, "b": 3.978, "c": 20.988, "beta": 126.64}, "sites": [["Tl", "4e", 0.1558, 0.2038, 0.1061], ["C", "4e", 0.149, 0.0195, 0.8176], ["C", "4e", 0.1638, 0.1951, 0.4286], ["C", "4e", 0.2052, 0.5941, 0.2826], ["C", "4e", 0.2208, 0.1942, 0.8898], ["C", "4e", 0.2326, 0.5231, 0.9957], ["C", "4e", 0.3345, 0.967, 0.8203], ["C", "4e", 0.3504, 0.2529, 0.9259], ["C", "4e", 0.4079, 0.1402, 0.8916], ["O", "4e", 0.0133, 0.2167, 0.4488], ["N", "4e", 0.0532, 0.1878, 0.9067], ["N", "4e", 0.2823, 0.7003, 0.0504], ["H", "4e", 0.0488, 0.531, 0.2895], ["H", "4e", 0.1484, 0.7334, 0.2273], ["H", "4e", 0.4074, 0.1154, 0.4823], ["H", "4e", 0.5083, 0.1846, 0.9196], ["Br", "4e", 0.4147, 0.6962, 0.2749]], "relaxed_in": "r²SCAN+rVV10", "starting_structure": "a measured one from the Crystallography Open Database"}, "ground_state": {"method": "r²SCAN+rVV10", "program": "our DFT code", "energy_above_hull_meV_per_atom": 451, "magnetic_order": "none"}, "run_times": {"this_property": ["Our DFT code, r²SCAN+rVV10 single point with Bader charges (68 atoms, 48 k-points): 45 s on 16 vCPUs (AMD EPYC)."]}}